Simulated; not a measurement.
{"formula": "Ni3Sn2", "space_group": "Pnma", "property": "surface energy and work function", "of": {"face": "(1 0 1)", "termination": "Sn, with 2 Ni at 0.56 Å beneath it as cut"}, "method": {"name": "r²SCAN on a slab", "program": "dft", "known_error": "In our r²SCAN tests, work functions were 0.2 eV too low on average and up to 0.7 (37 faces of 16 crystals), and five elements' mean surface energies within 21% of measurement; compounds' are untested."}, "notes": ["The slab has no spin, so any moment that Ni would take up at the face is left out.", "The surface stress is rough: in our test on one face of a metal, it went from 0.8 to 1.9 N/m with the mesh and the thickness.", "The cut breaks 25.2 Ni–Sn (2.48 to 2.65 Å), 7.2 Ni–Ni (2.68 Å) and 7.2 Sn–Sn (3.14 Å) bonds per nm², for the two new faces together.", "The slab is bare and stoichiometric. A learned potential (PET-OMat) chose its cut and starting positions, from which r²SCAN relaxed it. A reconstruction may have been missed, and no other thickness was tried.", "The values leave out spin–orbit coupling."], "caution": "The crystal's structure or ground state is in some doubt; see the notes after the results.", "values": {"surface_energy_J_per_m2": 1.42, "work_function_eV": 4.65, "tensile_surface_stress_averaged_over_directions_N_per_m": 2.0, "outer_atoms_move_out_from_slab_middle_A": {"Sn": 0.01}}, "structure": {"cell": {"a": 7.094, "b": 5.159, "c": 8.115}, "sites": [["Ni", "4c", 0.0921, 0.25, 0.1277], ["Ni", "8d", 0.2356, 0.5042, 0.876], ["Sn", "4c", 0.4039, 0.25, 0.6407], ["Sn", "4c", 0.4393, 0.25, 0.0963]], "relaxed_in": "r²SCAN", "starting_structure": "a calculated one from the Materials Project", "slab": {"atoms": 40, "thickness_A": 10.7, "surface_cell": {"a": 5.16, "b": 10.78, "gamma": 90.0}}}, "ground_state": {"method": "r²SCAN", "program": "dft", "energy_above_hull_meV_per_atom": 0, "magnetic_order": "none"}, "notes_on_the_results": {"notes": ["Another cut of this face gives 1.47 J/m².", "The remaining notes are on the crystal's structure and ground state.", "Learned potentials relaxed some other structures of this formula and put them higher, and DFT didn't calculate them, so one may still be lower."]}, "run_times": {"this_property": ["The learned potential PET-OMat, first guess at the structure, which DFT may not use (20 atoms): 7 s on 4 vCPUs (Intel Xeon).", "The learned potential PET-OMat, screening and relaxations of candidate slabs, 3 runs (at most 112 atoms): from 91 s (1 face) to 3.5 min (14 faces) on 16 vCPUs, summing to 6.8 min.", "r²SCAN relaxation in a fixed cell, 5 runs (40 atoms, cell with vacuum): from 36 s (35 k-points, 5 steps) to 79 s (42 k-points, 4 steps) on 16 vCPUs (AMD EPYC), summing to 4.3 min.", "r²SCAN single point, 8 runs: from 37 s (20 atoms, 704 k-points) to 2.0 min (40 atoms, 88 k-points, cell with vacuum) on 16 vCPUs (AMD EPYC), summing to 9.0 min.", "Together these used 5.4 vCPU-hours.", "These runs were for 5 cuts of its faces together."]}}